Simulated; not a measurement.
{"formula": "KCuTiTeSe2", "space_group": "Cmcm", "property": "plasma frequency and Fermi velocity", "method": {"name": "r²SCAN+rVV10", "program": "The DFT code and BoltzTraP2 26.3.1", "known_error": "In our tests on 28 metals, its plasma frequencies missed the measured ones by 13% in the median and were mostly too high, most of all in the magnets Fe and FeSn, at 1.7 and 2.6 times the measured."}, "notes": ["BoltzTraP2 interpolated the bands from 4004 irreducible k-points. The sums over the Fermi surface are at 300 K, without spin–orbit coupling. The plasma frequency is Drude's, unscreened. All electrons are taken to have one mean free path λ, which isn't calculated. Correlations that make electrons heavier are left out.", "These are the figures of the magnetic order that is given, and can change much with that order."], "caution": "Some of these results are doubtful; see the notes after them.", "values": {"plasma_frequency_eV": 1.05, "rms_fermi_velocity_1e5_m_per_s": 3.27, "resistivity_times_mean_free_path_1e-16_ohm_m2": 156, "lowest_plasma_frequency_eV": 0.07, "highest_plasma_frequency_eV": 1.45, "resistivity_times_mean_free_path_along_best_axis_1e-16_ohm_m2": 91.4, "resistivity_times_mean_free_path_along_worst_axis_1e-16_ohm_m2": null}, "structure": {"cell": {"a": 3.767, "b": 15.276, "c": 10.274}, "sites": [["K", "4c", 0, 0.2285, 0.25], ["Cu", "4c", 0, 0.5314, 0.25], ["Ti", "4a", 0, 0, 0], ["Te", "4c", 0, 0.9192, 0.25], ["Se", "8f", 0, 0.3881, 0.5537]], "relaxed_in": "r²SCAN+rVV10", "starting_structure": "a calculated one from the Open Quantum Materials Database"}, "ground_state": {"method": "r²SCAN+rVV10", "program": "dft", "energy_above_hull_meV_per_atom": 39, "magnetic_order": "antiferromagnetic", "kind_of_order_is_decided_in_this_method": false}, "notes_on_the_results": {"notes": ["The plasma frequency is 1.45 eV along c, 1.10 along a and 0.07 along b, with a root mean square of 1.05. On their own k-mesh, these sums have 0.097 states per eV and atom at the Fermi level.", "The resistivity times λ is 91.4 × 10⁻¹⁶ Ω m² along c, 120 along a and 20000 along b, with a harmonic mean of 156. A product of over 999 isn't given as a value, since it is only rough, and the k-mesh's noise can make it far too low.", "A plasma frequency under 0.2 eV may be mostly the k-mesh's noise.", "In this method it has few carriers, whose number rests on a slight overlap of the bands, so these figures are only rough.", "The remaining notes are on the crystal's structure and ground state.", "The magnetic order is undecided, since the lowest states are too close to rank with confidence. DFT often gives a metal weak moments that the real one lacks, so this one's may not be real."]}, "run_times": {"this_property": ["r²SCAN+rVV10 single point with band energies, 16 runs (12 atoms, 320 k-points, spin-polarised): from 24 s (bands at 80 k-points) to 3.4 min (bands at 668 k-points) on 16 vCPUs, summing to 28 min.", "BoltzTraP2, band interpolation and Boltzmann transport, 4 runs (12 atoms, 8 bands): from 3 s (80 irreducible k-points) to 10 s (1,527 irreducible k-points) on 4 vCPUs (AMD EPYC), summing to 20 s.", "BoltzTraP2, band interpolation and Boltzmann transport (12 atoms, 8 bands, 4,004 irreducible k-points): 34 s on 32 vCPUs (AMD EPYC).", "Together these used 7.8 vCPU-hours."]}}